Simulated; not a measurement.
{"formula": "BaMoO4", "space_group": "I4_1/a", "property": "the bulk modulus, at the volume where the RPA's energy is least", "method": {"name": "the RPA on the bulk modulus, starting from the crystal as relaxed in r²SCAN", "program": "VASP 6.6.1; our DFT code", "by_quantity": ["bulk modulus: RPA"], "in_general": "Exact exchange plus correlation in the random-phase approximation (RPA), on r²SCAN's orbitals, at five volumes, without vibrations. The ground state's own method gives the curve's shape. Against measurements listed by Goldzak et al. (2022) and Levämäki et al. (2014), it missed on average by 2% for seven simple insulators, 4% for ten nonmagnetic transition metals and 7% for five soft metals. r²SCAN missed by 3, 8 and 6%. VASP gives the exchange and correlation energies, or our DFT code for a soft metal, and in a check the other repeats them. Our own scripts choose the cells, combine and extrapolate the runs, and fit the curve.", "caveats": ["The error is judged from the energies' scatter and their changes with the settings, and from the error of the volume, on which a modulus depends steeply. It leaves out the RPA's own error."]}, "notes": ["VASP calculated the energy by the RPA, with exact exchange, on r²SCAN's orbitals, at 13.73, 15.17, 16.76, 18.53 and 20.48 Å³ per atom. The cell's shape changes as it does under a slight pressure in r²SCAN. At each volume, r²SCAN relaxed the atoms.", "The error is judged from the energies' scatter and their changes with the settings, and from the error of the volume, on which a modulus depends steeply. It leaves out the RPA's own error. The calculations went as far as 27 k-points."], "structure": {"origin_choice": 2, "cell": {"a": 5.615, "c": 12.761}, "sites": [["Ba", "4a", 0, 0.25, 0.125], ["Mo", "4b", 0, 0.25, 0.625], ["O", "16f", 0.1209, 0.0177, 0.7025]], "relaxed_in": "r²SCAN", "starting_structure": "a measured one from the Crystallography Open Database"}, "values": {"bulk_modulus_by_the_RPA_in_GPa": 65}, "notes_on_the_results": {"notes": ["Bulk modulus by the RPA: 65 ± 6 GPa, at zero pressure and without vibrations. That is at 16.67 Å³ per atom, where its energy is least.", "From the same cells r²SCAN gives 63 GPa, at its own 16.76 Å³ per atom. The two methods' own moduli differ by no more than the error, so this doesn't settle which is the larger.", "At those volumes the RPA's energy lies 154, 37, 0, 37 and 118 meV per atom above the lowest of them, and r²SCAN's figures are 157, 36, 0, 30 and 106.", "r²SCAN's curve is scaled and tilted to fit the RPA's energies, which scatter about it by 2.4 meV per atom. The symmetry is kept, so nothing here tests whether the crystal is stable."], "on_the_method": {"uncertainty_of_the_calculation": {"bulk modulus": "5.1 GPa"}}}, "run_times": {"this_calculation": ["Our DFT code, r²SCAN relaxation in a fixed cell, 7 runs (12 atoms, 200 k-points): from 11 s (6 steps) to 30 s (5 steps) on 16 vCPUs, summing to 2.2 min."]}}